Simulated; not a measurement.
{"formula": "CaAl2TiO6", "space_group": "C2/c", "property": "Seebeck coefficient against doping and temperature", "of": {"carriers": "holes"}, "method": {"name": "Boltzmann equation at a constant relaxation time, on r²SCAN's bands with spin–orbit coupling", "program": "The DFT code and BoltzTraP2 26.3.1", "known_error": "In our only tests with gaps over 1 eV in r²SCAN, on three oxides and TiCoSb, whose gaps reach 2.2 eV, it fell short of all 14 measured coefficients, typically by a third."}, "notes": ["BoltzTraP2 interpolated the bands from 68 k-points that symmetry leaves distinct, and misses further points near the edges by about 2 meV.", "Each mass is that of one parabolic band with as many holes and the same conductivity or Seebeck coefficient.", "The values without an axis are for grains of all orientations side by side. In so low a symmetry the axes are the conductivity's principal ones, which are found anew at each doping and temperature.", "While one sign of carrier conducts, the coefficient depends on how the relaxation time changes with energy, and not on its length. The second set of values has scattering in proportion to the density of states, which in doped crystals missed measurements by more, nearly always falling short, and sometimes had the wrong sign.", "Doping only moves the Fermi level in the static crystal's bands, which is crude at 10²¹ per cm³. Phonon drag and polarons are left out, and whether the crystal can be so doped or so heated isn't calculated.", "The remaining notes are on the crystal's structure and ground state.", "In a wide-gap oxide of Ti, V, Nb, Ta, Mo or W, the gap in r²SCAN is typically 0 to 15% below the measured edge of absorption, by our tests."], "caution": "Some of these results are doubtful; see the notes after them.", "structure": {"cell": {"a": 8.692, "b": 10.685, "c": 5.974, "beta": 115.89}, "sites": [["Ca", "4e", 0, 0.1068, 0.25], ["Al", "8f", 0.1294, 0.4266, 0.1718], ["Ti", "4e", 0, 0.8047, 0.25], ["O", "8f", 0.099, 0.267, 0.0576], ["O", "8f", 0.1193, 0.45, 0.4632], ["O", "8f", 0.1326, 0.0817, 0.6887]], "relaxed_in": "r²SCAN", "starting_structure": "a calculated one from the Alexandria database"}, "values": {"net_doping_per_cm3": [1e+18, 1e+19, 1e+20, 1e+21], "seebeck_coefficient_microvolt_per_K": {"300 K": [750, 552, 354, 159], "600 K": [814, 616, 417, 220], "900 K": [853, 655, 457, 260]}, "seebeck_coefficient_with_scattering_by_density_of_states_microvolt_per_K": {"300 K": [701, 502, 306, 123], "600 K": [810, 612, 414, 225], "900 K": [863, 664, 466, 272]}, "seebeck_coefficient_by_axis_microvolt_per_K": {"best conducting": {"300 K": [751, 553, 355, 160], "600 K": [812, 614, 416, 218], "900 K": [844, 646, 448, 249]}, "second": {"300 K": [748, 550, 351, 154], "600 K": [810, 612, 414, 216], "900 K": [856, 658, 460, 264]}, "third": {"300 K": [755, 556, 359, 166], "600 K": [828, 630, 432, 237], "900 K": [881, 683, 485, 289]}}, "conductivity_over_relaxation_time_1e18_per_ohm_m_s": {"300 K": [0.0029, 0.029, 0.28, 2.4], "600 K": [0.0016, 0.016, 0.16, 1.5], "900 K": [0.0012, 0.012, 0.12, 1.2]}, "conductivity_over_relaxation_time_by_axis_1e18_per_ohm_m_s": {"best conducting": {"300 K": [0.0049, 0.049, 0.48, 4.0], "600 K": [0.0027, 0.027, 0.27, 2.5], "900 K": [0.0021, 0.021, 0.21, 1.9]}, "second": {"300 K": [0.0026, 0.026, 0.26, 2.1], "600 K": [0.0014, 0.014, 0.14, 1.3], "900 K": [0.0011, 0.011, 0.11, 1.0]}, "third": {"300 K": [0.0011, 0.011, 0.11, 0.9], "600 K": [0.00065, 0.0065, 0.065, 0.6], "900 K": [0.00056, 0.0056, 0.056, 0.54]}}, "fermi_level_below_the_valence_band_top_eV": {"300 K": [-0.18, -0.12, -0.06, 0.01], "600 K": [-0.41, -0.29, -0.17, -0.04], "900 K": [-0.65, -0.47, -0.29, -0.11]}, "conductivity_mass_in_electron_masses": {"300 K": [9.8, 9.8, 10, 12], "600 K": [18, 18, 18, 19], "900 K": [23, 23, 23, 24]}, "seebeck_mass_in_electron_masses": {"300 K": [7.3, 7.3, 7.3, 6.6], "600 K": [6.0, 6.0, 6.0, 5.7], "900 K": [5.4, 5.4, 5.4, 5.3]}, "highest_power_factor_over_relaxation_time_1e10_W_per_m_K2_s": {"300 K": 6.2, "600 K": 7.1, "900 K": 7.9}, "doping_at_that_power_factor_per_cm3": {"300 K": 7e+20, "600 K": 1e+21, "900 K": 1e+21}, "seebeck_coefficient_at_that_power_factor_microvolt_per_K": {"300 K": 194, "600 K": 220, "900 K": 260}, "gap_of_these_bands_eV": 4.28}, "ground_state": {"method": "r²SCAN", "program": "dft", "energy_above_hull_meV_per_atom": 93, "magnetic_order": "none"}, "notes_on_the_results": {"notes": ["The holes are so heavy that they may hop rather than move in bands, which the calculation assumes.", "The bands have a gap of 4.28 eV, against a gap of 4.29 eV without spin–orbit coupling.", "Within 0.3 eV of their top, the valence bands have maxima at a point near k = (0.6, 0, −0.35) (2 valleys) and at the zone-boundary point k = (0, 1, 0) (one valley, 0.29 eV lower). Here k is in the reciprocal axes of the conventional cell. Valleys with a barrier of under 15 meV between them count as one.", "The highest power factor is sought among the dopings of 10¹⁷ to 10²¹ per cm³ that give the coefficient the carriers' own sign, and leave the Fermi level within 0.5 eV of the gap. At 600 and 900 K it is still rising at one of those limits."]}, "run_times": {"this_property": ["r²SCAN+SOC single point with band energies, 2 runs (20 atoms, 36 k-points, bands at 54 k-points): 30 to 50 s each on 16 vCPUs (Intel Xeon).", "BoltzTraP2, band interpolation and Boltzmann transport (20 atoms, 17 bands, 68 irreducible k-points): 4 s on 4 vCPUs (Intel Xeon).", "BoltzTraP2, band interpolation and search for valleys (20 atoms, 17 bands, 68 irreducible k-points): 2 s on 4 vCPUs (Intel Xeon).", "Together these used 22 vCPU-minutes."]}}